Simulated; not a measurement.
{"formula": "Fe2Mo3O8", "space_group": "P6_3mc", "property": "relaxed structure and ground state", "method": {"name": "vdW-DF2", "program": "VASP 6.6.1", "in_general": "The crystal is relaxed with density functional theory in VASP, a plane-wave PAW code, using vdW-DF2, a nonlocal van der Waals functional, with spin. DFT starts from a learned potential's guess (PET-MAD or PET-OMat) where that lies near the starting structure, and from the starting structure too where the guess goes far. A few collinear magnetic orders are tried wherever a moment survives, and the relaxation keeps the starting symmetry unless such an order lowers it. All this is at 0 K, for perfectly ordered crystals, without zero-point energy, spin–orbit coupling or a Hubbard U. VASP gives the energies, forces and stresses, and our own optimiser moves the atoms and the cell, with the stress corrected for the finite cutoff.", "caveats": ["This functional's exchange is a GGA's, which makes a magnetic insulator's gap far too narrow, or closes it. In our test rev-vdW-DF2 gave NiCl₂ 1.0 eV, where HSE06 gave 4.2.", "The ground state's runs didn't search the filling of the open d or f shell, so a state of lower energy, perhaps with a gap, may have been missed."]}, "notes": ["This functional's exchange is a GGA's, which makes a magnetic insulator's gap far too narrow, or closes it. In our test rev-vdW-DF2 gave NiCl₂ 1.0 eV, where HSE06 gave 4.2."], "structure": {"cell": {"a": 5.937, "c": 10.106}, "sites": [["Fe", "2b", "1/3", "2/3", 0], ["Fe", "2b", "1/3", "2/3", 0.4282], ["Mo", "6c", 0.1454, 0.8546, 0.6975], ["O", "2a", 0, 0, 0.0557], ["O", "2b", "1/3", "2/3", 0.8026], ["O", "6c", 0.1681, 0.8319, 0.3148], ["O", "6c", 0.4887, 0.5113, 0.5801]], "relaxed_in": "vdW-DF2", "starting_structure": "a measured one from the Crystallography Open Database", "before_relaxation": {"space_group": "P6_3mc", "cell": {"a": 5.781, "c": 10.06}, "sites": [["Fe", "2b", "1/3", "2/3", 0], ["Fe", "2b", "1/3", "2/3", 0.4384], ["Mo", "6c", 0.146, 0.854, 0.7004], ["O", "2a", 0, 0, 0.0581], ["O", "2b", "1/3", "2/3", 0.8018], ["O", "6c", 0.1665, 0.8335, 0.3152], ["O", "6c", 0.4872, 0.5128, 0.5859]]}}, "values": {"volume_Å3_per_atom": 11.87, "density_g_per_cm3": 5.68, "formation_energy_eV_per_atom": -1.943, "band_gap_eV": 0.0, "magnetic_order": "ferrimagnetic", "net_spin_moment_μB_per_formula_unit": 0.31, "largest_atomic_spin_moment_μB": 3.32}, "measured": ["Measured at an unlisted temperature: a = 5.781 Å and c = 10.060 Å (Kanazawa and Sasaki, Acta Crystallographica C, 1986; COD 9007714). The relaxed volume is 6.0% larger. In the measured cell, the relaxed fractional coordinates put every atom within 0.08 Å of its measured place."], "notes_on_the_results": {"notes": ["Relaxed Fe₂Mo₃O₈: space group P6_3mc, 26 atoms in the primitive cell, 11.87 Å³ per atom, 5.68 g/cm³", "Neighbours: Fe1 has 4 O (1 at 1.99 and 3 at 2.00 Å) [FeO₄ tetrahedron, angles 105 to 114°]. Fe2 has 6 O (3 at 2.05 and 3 at 2.22 Å) [FeO₆ octahedron, angles 77 to 95°]. Mo has 6 O at 2.01 to 2.21 Å and 2 Mo at 2.59 Å [MoO₆ octahedron, angles 79 to 100°]. O1 has 3 Mo at 2.07 Å. O2 has 1 Fe at 1.99 Å and 3 Mo at 2.21 Å. O3 has 2 Mo at 2.01 Å and 1 Fe at 2.05 Å. O4 has 2 Fe at 2.00 and 2.22 Å and 2 Mo at 2.15 Å. The shortest Fe–Mo distance is 3.34 Å and Fe–Fe 3.50 Å.", "DFT ends in this structure both from the starting structure and from a learned potential's guess.", "Formation energy: −1.943 eV per atom, from ferromagnetic bcc Fe (space group Im-3m), bcc Mo (space group Im-3m) and O₂ molecules.", "Magnetism: undecided, since the lowest states are too close to rank with confidence. One has opposed spins and no net moment, and the results here are for another, which is ferrimagnetic, with a net moment of 0.31 μB per formula unit (μ₀M = 0.023 T). Spins are opposed in all of the Fe1–Fe2 pairs at 3.50 Å and in all at 4.33 Å. The moments within atomic spheres, whose radii are about 0.4 of each atom's shortest bond and so grow with it, are Fe1 3.22, Fe2 −3.32, Mo 0.04, O2 0.07, O3 −0.03 μB.", "This is the lowest state found from 21 collinear starts. On one structure close to the final one, rougher runs with fewer k-points give the states these energies in meV per Fe, by the share of Fe1–Fe2 pairs that are opposed: this order (all at 3.47 Å, all at 3.57 Å and all at 4.33 Å), −24; all at 3.47 Å, all at 3.57 Å and none at 4.33 Å, −22; parallel, 0; all at 3.47 Å, none at 3.57 Å and all at 4.33 Å, +4.8. With each relaxed and with the full k-points, this state lies 18.3 meV per Fe below parallel spins. The list leaves out further states, from +14.4 up.", "The starting symmetry leaves electrons in a partly filled degenerate level, so strains that split it were tried too, and led to this state. Parallel spins weren't found with the same distortion, so the small difference between the two may hold more than a coupling of the spins, and isn't counted as one.", "That distortion shifts atoms by up to 0.05 Å, which is averaged out in the structure above. Before that averaging, Fe2 has 6 O (3 at 2.05, 2 at 2.20 and 1 at 2.26 Å).", "Band gap (vdW-DF2): none, so it is a metal. The density of states at the Fermi level, averaged over about 0.1 eV, is 0.58 per eV per atom. Its spin polarisation is 22%, in favour of the minority spin."]}, "run_times": {"this_calculation": ["VASP, vdW-DF2 single point, 64 runs: from 1.7 min (26 atoms, 75 k-points, light settings) to 1.7 h (52 atoms, 96 k-points, spin-polarised) on 32 vCPUs, summing to 18 h.", "The learned potential PET-OMat, finite-difference Hessian to precondition DFT's relaxation, 25 runs: from 10 s (26 atoms) to 20 s (52 atoms) on 4 vCPUs, summing to 6.0 min.", "VASP, vdW-DF2 relaxation, 24 runs (spin-polarised): from 18 min (26 atoms, 75 k-points, 6 steps) to 6.4 h (52 atoms, 45 k-points, 10 steps) on 32 vCPUs, summing to 49 h.", "VASP, vdW-DF2 relaxation, unfinished (52 atoms, 45 k-points, spin-polarised): 10 h on 32 vCPUs (AMD EPYC).", "VASP, vdW-DF2 single point with band energies (26 atoms, 180 k-points, bands at 104 k-points, spin-polarised): 54 min on 32 vCPUs (AMD EPYC).", "Together these used 2482 vCPU-hours."]}}